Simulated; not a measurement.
{"material": "AgNbO₃/LaGaO₃ on AgNbO₃(001)", "family": "junctions of perovskite oxides", "design": {"substrate": "AgNbO3", "face": "001", "first": "AgNbO3", "second": "LaGaO3"}, "junction": "AgNbO₃/LaGaO₃ on AgNbO₃(001)", "structure": "perovskite", "substrate": "AgNbO₃", "face": "(001)", "method": {"program": "dft", "version": "0.2.0 for most permittivities and relaxations of superlattices", "settings": "PAW at 520 eV. Each layer is relaxed in r²SCAN as a strained bulk crystal. Its band edges are those of a dielectric-dependent hybrid, which is PBE0 with its share of exact exchange set once to the inverse of the layer's electronic permittivity in r²SCAN. r²SCAN adds the shifts from a finer k-mesh and from spin–orbit coupling. The potentials at the atoms of an r²SCAN superlattice line up the two layers, whose middles are held while the interfaces relax, and the barriers are the mean of its two interfaces'."}, "check_against_measurements": {"summary": "The barrier for holes was compared with five measured junctions (Schafranek et al., 2011; Treske et al., 2015; Baniecki et al., 2017; Kim et al., 2019; Hoffmann et al., 2026), which are too few for a verdict. Two of the five are photoemission values that their authors think 0.3 and 0.4 eV too small, and two more junctions were left out since laboratories disagree. Its mean error was 0.58 eV in a value, more than the measured values' mean size of 0.34 eV, and 0.43 eV in a change between two junctions, which beats predicting no change (0.73 eV) only through one of the five. Two barriers calculated as 1.1 eV were measured as 0.16 and 0.30 eV, and one calculated as −0.54 eV as 0.15 eV. HSE06, which hadn't been chosen beforehand, did better on the same five, with 0.37 eV in a value and 0.16 eV in a change. The barrier for electrons did worse than predicting no change, with a mean error of 1.2 eV on six junctions, whose values were derived from valence offsets and gaps, or from tunnelling fits that their authors call underestimates (Kim et al., 2017 and 2019; Cho et al., 2021). Alloys and the gaps are unchecked.", "properties": {"barrier for holes": {"bar": "missed, with too few cases, an error in a change of 0.43 eV, against a bar of 0.35 and 0.73 for predicting no change, and an error in a value of 0.58 eV, against a bar of 0.17", "least_change_taken_as_resolved": "0.75 eV"}}, "failed": {"barrier for electrons": "an error in a change of 0.83 eV, against a bar of 0.13 and 0.27 for predicting no change"}}, "warnings": "An alloy is one small ordered cell, the interfaces are undoped, and the atoms don't vibrate. Whether a layer could be grown, or would relax its strain, separate or take another structure, is untested. Each bulk layer keeps a centre of inversion, so a ferroelectric is calculated unpolarised. The superlattice's free planes can polarise. In five junctions with a titanate, barring their moves in the plane changed the r²SCAN line-up by up to 0.05 eV. Relaxed in the DFT code's r²SCAN, eleven alloys' lattice constants lay from 0.1% below to 0.8% above the interpolated ones, so an alloy's strains can be out by that much. Two B cations in equal amounts are in rock-salt order, whose gap may be far from a random alloy's. The layers share an AO plane at one interface and a BO₂ plane at the other, and the barriers are the mean of the two. Those planes leave no charge even where the cations' valences differ, so any electron gas is left out.", "definitions": "The barrier for electrons is the second layer's conduction edge less the first's, and that for holes is the first's valence edge less the second's. Of the four methods, the last is the result, and the only one that the check against measurements speaks of. The substrate only sets the lattice in the plane. Strain is positive under tension, against a lattice that in an alloy is interpolated linearly between calculated ones.", "barriers_from_the_first_layer_into_the_second_eV": {"r²SCAN": {"electrons": 2.356, "holes": 0.377}, "HSE06": {"electrons": 2.436, "holes": 0.315}, "dielectric-dependent hybrid": {"electrons": 2.557, "holes": 0.803}, "that hybrid with spin–orbit coupling": {"electrons": 2.559, "holes": 0.867}}, "calculated_alignment": "straddling (type I)", "layers": [{"material": "AgNbO₃", "is_an_ordered_model_of_an_alloy": false, "strains_along_the_cell_vectors_in_the_plane_percent": [0.0, 0.0], "principal_strains_in_the_plane_percent": [-0.0, -0.0], "strain_along_the_growth_percent": 0.13, "mean_bonds_A": {"Nb–O": 1.994}, "mean_B_O_B_angles_degrees": {"in the plane": 159.8, "across the plane": 162.0}, "electronic_permittivity_r2scan": 7.18, "share_of_exact_exchange": 0.139, "orbitals_of_the_edges_r2scan": {"valence": {"O 2p": 0.429, "Ag 4d": 0.57}, "conduction": {"Nb 4d": 0.999}}, "gap_eV": {"r²SCAN": 1.54, "HSE06": 2.551, "dielectric-dependent hybrid": 2.328, "that hybrid with spin–orbit coupling": 2.263}, "structure_before_relaxing_A": {"symbols": ["O", "O", "O", "O", "O", "O", "O", "O", "O", "O", "O", "O", "Nb", "Nb", "Nb", "Nb", "Ag", "Ag", "Ag", "Ag"], "cell": [[5.555, 0.0, 0.0], [0.0, 5.555, 0.0], [0.0, 0.0, 7.856]], "positions": [[1.249875, 1.527625, -0.196399], [4.027375, 1.249875, 0.196399], [1.527625, 4.305125, -0.196399], [4.305125, 4.027375, 0.196399], [0.277752, 0.0, 1.964], [2.499748, 2.7775, 1.964], [1.249875, 1.527625, 4.124399], [4.027375, 1.249875, 3.731601], [1.527625, 4.305125, 4.124399], [4.305125, 4.027375, 3.731601], [-0.277752, 0.0, 5.892], [3.055252, 2.7775, 5.892], [0.0, 0.0, 0.0], [2.7775, 2.7775, 0.0], [0.0, 0.0, 3.928], [2.7775, 2.7775, 3.928], [2.7775, 0.0, 1.964], [0.0, 2.7775, 1.964], [2.7775, 0.0, 5.892], [0.0, 2.7775, 5.892]]}, "structure_after_relaxing_A": {"symbols": ["O", "O", "O", "O", "O", "O", "O", "O", "O", "O", "O", "O", "Nb", "Nb", "Nb", "Nb", "Ag", "Ag", "Ag", "Ag"], "cell": [[5.555, 0.0, 0.0], [0.0, 5.555, 0.0], [0.0, 0.0, 7.865881]], "positions": [[1.192891, 1.581412, 7.648283], [3.970391, 1.196088, 0.217598], [1.584609, 4.358912, 7.648283], [4.362109, 3.973588, 0.217598], [0.306231, 0.05318, 1.96647], [2.471269, 2.83068, 1.96647], [1.192891, 1.581412, 4.150538], [3.970391, 1.196088, 3.715343], [1.584609, 4.358912, 4.150538], [4.362109, 3.973588, 3.715343], [5.248769, -0.05318, 5.899411], [3.083731, 2.72432, 5.899411], [0.0, -0.0, 0.0], [2.7775, 2.7775, 0.0], [0.0, -0.0, 3.932941], [2.7775, 2.7775, 3.932941], [2.779173, -0.045873, 1.96647], [-0.001673, 2.731627, 1.96647], [2.775827, 0.045873, 5.899411], [0.001673, 2.823373, 5.899411]]}}, {"material": "LaGaO₃", "is_an_ordered_model_of_an_alloy": false, "strains_along_the_cell_vectors_in_the_plane_percent": [0.83, 0.83], "principal_strains_in_the_plane_percent": [0.83, 0.83], "strain_along_the_growth_percent": -0.79, "mean_bonds_A": {"Ga–O": 1.987}, "mean_B_O_B_angles_degrees": {"in the plane": 160.0, "across the plane": 156.7}, "electronic_permittivity_r2scan": 4.64, "share_of_exact_exchange": 0.216, "orbitals_of_the_edges_r2scan": {"valence": {"O 2p": 0.934, "La 5p": 0.015, "La 5d": 0.038, "La 4f": 0.009}, "conduction": {"O 2s": 0.249, "O 2p": 0.092, "Ga 4s": 0.511, "La 5s": 0.013, "La 6s": 0.073, "La 5d": 0.053, "La 4f": 0.008}}, "gap_eV": {"r²SCAN": 4.273, "HSE06": 5.301, "dielectric-dependent hybrid": 5.689, "that hybrid with spin–orbit coupling": 5.689}, "structure_before_relaxing_A": {"symbols": ["O", "O", "O", "O", "O", "O", "O", "O", "O", "O", "O", "O", "Ga", "Ga", "Ga", "Ga", "La", "La", "La", "La"], "cell": [[5.555, 0.0, 0.0], [0.0, 5.555, 0.0], [0.0, 0.0, 7.751231]], "positions": [[1.249875, 1.527625, -0.193803], [4.027375, 1.249875, 0.193803], [1.527625, 4.305125, -0.193803], [4.305125, 4.027375, 0.193803], [0.277718, 0.0, 1.937808], [2.499782, 2.7775, 1.937808], [1.249875, 1.527625, 4.069419], [4.027375, 1.249875, 3.681812], [1.527625, 4.305125, 4.069419], [4.305125, 4.027375, 3.681812], [-0.277718, 0.0, 5.813423], [3.055218, 2.7775, 5.813423], [0.0, 0.0, 0.0], [2.7775, 2.7775, 0.0], [0.0, 0.0, 3.875616], [2.7775, 2.7775, 3.875616], [2.7775, 0.0, 1.937808], [0.0, 2.7775, 1.937808], [2.7775, 0.0, 5.813423], [0.0, 2.7775, 5.813423]]}, "structure_after_relaxing_A": {"symbols": ["O", "O", "O", "O", "O", "O", "O", "O", "O", "O", "O", "O", "Ga", "Ga", "Ga", "Ga", "La", "La", "La", "La"], "cell": [[5.555, 0.0, 0.0], [0.0, 5.555, 0.0], [0.0, 0.0, 7.72869]], "positions": [[1.258093, 1.522937, 7.437111], [4.035593, 1.254563, 0.291579], [1.519407, 4.300437, 7.437111], [4.296907, 4.032063, 0.291579], [0.394339, 0.05738, 1.932172], [2.383161, 2.83488, 1.932172], [1.258093, 1.522937, 4.155924], [4.035593, 1.254563, 3.572766], [1.519407, 4.300437, 4.155924], [4.296907, 4.032063, 3.572766], [5.160661, -0.05738, 5.796517], [3.171839, 2.72012, 5.796517], [-0.0, 0.0, -0.0], [2.7775, 2.7775, -0.0], [0.0, -0.0, 3.864345], [2.7775, 2.7775, 3.864345], [2.80749, -0.124845, 1.932172], [-0.02999, 2.652655, 1.932172], [2.74751, 0.124845, 5.796517], [0.02999, 2.902345, 5.796517]]}}], "superlattice": {"thicknesses_A": {"AgNbO₃": 21.6, "LaGaO₃": 25.1}, "atoms_held": [1, 3, 6, 8, 11, 14, 17, 20, 23, 26, 29, 31, 34, 36, 39, 42, 45, 48, 51, 53, 56, 59, 63, 66, 70, 73, 76, 79, 82, 85, 89, 92, 95, 98, 102, 105, 108, 111, 115, 118], "structure_before_relaxing_A": {"symbols": ["O", "O", "O", "O", "O", "O", "O", "O", "O", "O", "O", "O", "O", "O", "O", "O", "O", "O", "O", "O", "O", "O", "O", "O", "O", "O", "O", "O", "O", "O", "O", "O", "O", "Nb", "Nb", "Nb", "Nb", "Nb", "Nb", "Nb", "Nb", "Nb", "Nb", "Nb", "Ag", "Ag", "Ag", "Ag", "Ag", "Ag", "Ag", "Ag", "Ag", "Ag", "Ag", "O", "O", "O", "O", "O", "O", "O", "O", "O", "O", "O", "O", "O", "O", "O", "O", "O", "O", "O", "O", "O", "O", "O", "O", "O", "O", "O", "O", "O", "O", "O", "O", "O", "O", "O", "O", "O", "O", "O", "Ga", "Ga", "Ga", "Ga", "Ga", "Ga", "Ga", "Ga", "Ga", "Ga", "Ga", "Ga", "Ga", "La", "La", "La", "La", "La", "La", "La", "La", "La", "La", "La", "La", "La"], "cell": [[5.555, 0.0, 0.0], [0.0, 5.555, 0.0], [0.0, 0.0, 46.749415]], "positions": [[1.192891, 1.581412, 46.531817], [1.192891, 1.581412, 7.648283], [1.192891, 1.581412, 15.514164], [3.970391, 1.196088, 8.083479], [3.970391, 1.196088, 15.94936], [1.584609, 4.358912, 46.531817], [1.584609, 4.358912, 7.648283], [1.584609, 4.358912, 15.514164], [4.362109, 3.973588, 8.083479], [4.362109, 3.973588, 15.94936], [0.306231, 0.05318, 1.96647], [0.306231, 0.05318, 9.832351], [0.306231, 0.05318, 17.698232], [2.471269, 2.83068, 1.96647], [2.471269, 2.83068, 9.832351], [2.471269, 2.83068, 17.698232], [1.192891, 1.581412, 4.150538], [1.192891, 1.581412, 12.016419], [1.192891, 1.581412, 19.8823], [3.970391, 1.196088, 3.715343], [3.970391, 1.196088, 11.581224], [3.970391, 1.196088, 19.447105], [1.584609, 4.358912, 4.150538], [1.584609, 4.358912, 12.016419], [1.584609, 4.358912, 19.8823], [4.362109, 3.973588, 3.715343], [4.362109, 3.973588, 11.581224], [4.362109, 3.973588, 19.447105], [5.248769, 5.50182, 5.899411], [5.248769, 5.50182, 13.765292], [3.083731, 2.72432, 5.899411], [3.083731, 2.72432, 13.765292], [3.083731, 2.72432, 21.631173], [0.0, 0.0, -0.0], [0.0, 0.0, 7.865881], [0.0, 0.0, 15.731762], [2.7775, 2.7775, 7.865881], [2.7775, 2.7775, 15.731762], [0.0, 0.0, 3.932941], [0.0, 0.0, 11.798822], [0.0, 0.0, 19.664703], [2.7775, 2.7775, 3.932941], [2.7775, 2.7775, 11.798822], [2.7775, 2.7775, 19.664703], [2.779173, 5.509127, 1.96647], [2.779173, 5.509127, 9.832351], [2.779173, 5.509127, 17.698232], [5.553327, 2.731627, 1.96647], [5.553327, 2.731627, 9.832351], [5.553327, 2.731627, 17.698232], [2.775827, 0.045873, 5.899411], [2.775827, 0.045873, 13.765292], [0.001673, 2.823373, 5.899411], [0.001673, 2.823373, 13.765292], [0.001673, 2.823373, 21.631173], [1.258093, 1.522937, 23.271766], [1.258093, 1.522937, 31.000456], [1.258093, 1.522937, 38.729146], [4.035593, 1.254563, 23.854924], [4.035593, 1.254563, 31.583614], [4.035593, 1.254563, 39.312304], [4.035593, 1.254563, 0.291579], [1.519407, 4.300437, 23.271766], [1.519407, 4.300437, 31.000456], [1.519407, 4.300437, 38.729146], [4.296907, 4.032063, 23.854924], [4.296907, 4.032063, 31.583614], [4.296907, 4.032063, 39.312304], [4.296907, 4.032063, 0.291579], [0.394339, 0.05738, 25.495517], [0.394339, 0.05738, 33.224207], [0.394339, 0.05738, 40.952897], [2.383161, 2.83488, 25.495517], [2.383161, 2.83488, 33.224207], [2.383161, 2.83488, 40.952897], [1.258093, 1.522937, 27.719269], [1.258093, 1.522937, 35.447959], [1.258093, 1.522937, 43.176649], [4.035593, 1.254563, 27.136111], [4.035593, 1.254563, 34.864801], [4.035593, 1.254563, 42.593491], [1.519407, 4.300437, 27.719269], [1.519407, 4.300437, 35.447959], [1.519407, 4.300437, 43.176649], [4.296907, 4.032063, 27.136111], [4.296907, 4.032063, 34.864801], [4.296907, 4.032063, 42.593491], [5.160661, 5.49762, 21.631172], [5.160661, 5.49762, 29.359862], [5.160661, 5.49762, 37.088552], [5.160661, 5.49762, 44.817242], [3.171839, 2.72012, 29.359862], [3.171839, 2.72012, 37.088552], [3.171839, 2.72012, 44.817242], [-0.0, 0.0, 23.563345], [-0.0, 0.0, 31.292035], [-0.0, 0.0, 39.020725], [2.7775, 2.7775, 23.563345], [2.7775, 2.7775, 31.292035], [2.7775, 2.7775, 39.020725], [2.7775, 2.7775, 0.0], [-0.0, 0.0, 27.42769], [-0.0, 0.0, 35.15638], [-0.0, 0.0, 42.88507], [2.7775, 2.7775, 27.42769], [2.7775, 2.7775, 35.15638], [2.7775, 2.7775, 42.88507], [2.80749, 5.430155, 25.495517], [2.80749, 5.430155, 33.224207], [2.80749, 5.430155, 40.952897], [5.52501, 2.652655, 25.495517], [5.52501, 2.652655, 33.224207], [5.52501, 2.652655, 40.952897], [2.74751, 0.124845, 21.631172], [2.74751, 0.124845, 29.359862], [2.74751, 0.124845, 37.088552], [2.74751, 0.124845, 44.817242], [0.02999, 2.902345, 29.359862], [0.02999, 2.902345, 37.088552], [0.02999, 2.902345, 44.817242]]}, "structure_after_relaxing_A": {"symbols": ["O", "O", "O", "O", "O", "O", "O", "O", "O", "O", "O", "O", "O", "O", "O", "O", "O", "O", "O", "O", "O", "O", "O", "O", "O", "O", "O", "O", "O", "O", "O", "O", "O", "Nb", "Nb", "Nb", "Nb", "Nb", "Nb", "Nb", "Nb", "Nb", "Nb", "Nb", "Ag", "Ag", "Ag", "Ag", "Ag", "Ag", "Ag", "Ag", "Ag", "Ag", "Ag", "O", "O", "O", "O", "O", "O", "O", "O", "O", "O", "O", "O", "O", "O", "O", "O", "O", "O", "O", "O", "O", "O", "O", "O", "O", "O", "O", "O", "O", "O", "O", "O", "O", "O", "O", "O", "O", "O", "O", "Ga", "Ga", "Ga", "Ga", "Ga", "Ga", "Ga", "Ga", "Ga", "Ga", "Ga", "Ga", "Ga", "La", "La", "La", "La", "La", "La", "La", "La", "La", "La", "La", "La", "La"], "cell": [[5.555, 0.0, 0.0], [0.0, 5.555, 0.0], [0.0, 0.0, 46.749415]], "positions": [[1.443501, 1.387451, 46.39925], [1.192891, 1.581412, 7.648283], [1.16462, 1.599324, 15.476038], [3.970391, 1.196088, 8.083479], [3.956001, 1.177899, 15.935573], [1.311256, 4.18456, 46.396338], [1.584609, 4.358912, 7.648283], [1.613595, 4.379722, 15.534132], [4.362109, 3.973588, 8.083479], [4.376161, 3.956938, 15.973355], [0.392856, 0.006317, 2.005264], [0.306231, 0.05318, 9.832351], [0.297984, 0.136383, 17.687989], [2.425989, 2.827069, 1.973186], [2.471269, 2.83068, 9.832351], [2.451957, 2.77221, 17.694178], [1.170933, 1.595886, 4.173737], [1.192891, 1.581412, 12.016419], [1.25085, 1.523276, 19.993076], [3.963955, 1.178678, 3.68776], [3.970391, 1.196088, 11.581224], [3.902774, 1.093423, 19.538925], [1.605164, 4.387056, 4.192714], [1.584609, 4.358912, 12.016419], [1.659041, 4.392622, 19.869235], [4.396356, 3.960676, 3.68633], [4.362109, 3.973588, 11.581224], [4.422613, 3.925224, 19.359418], [5.21809, 5.481464, 5.90962], [5.248769, 5.50182, 13.765292], [3.07825, 2.710857, 5.903309], [3.083731, 2.72432, 13.765292], [3.129161, 2.803691, 21.571127], [-0.017288, 0.071079, 0.155224], [0.0, 0.0, 7.865881], [0.019389, -0.161261, 15.726387], [2.7775, 2.7775, 7.865881], [2.744299, 2.609865, 15.72155], [-0.033183, 0.168355, 4.007956], [0.0, 0.0, 11.798822], [0.013137, 0.116396, 19.669446], [2.792323, 2.960196, 3.863655], [2.7775, 2.7775, 11.798822], [2.85736, 2.896688, 19.650524], [2.798211, 5.617778, 1.91254], [2.779173, 5.509127, 9.832351], [2.786257, 5.476275, 17.665717], [5.570926, 2.838592, 1.906625], [5.553327, 2.731627, 9.832351], [5.580967, 2.688652, 17.693604], [2.727303, 0.128757, 5.91339], [2.775827, 0.045873, 13.765292], [-0.003114, 2.868605, 5.908718], [0.001673, 2.823373, 13.765292], [0.014917, 2.861241, 21.859015], [1.315247, 1.485107, 23.289726], [1.258093, 1.522937, 31.000456], [1.257813, 1.527879, 38.736827], [4.029567, 1.258487, 23.795597], [4.035593, 1.254563, 31.583614], [4.035824, 1.2629, 39.315196], [4.30308, 1.587187, 0.158611], [1.566986, 4.352314, 23.398908], [1.519407, 4.300437, 31.000456], [1.51854, 4.30476, 38.735696], [4.230317, 4.114796, 23.895193], [4.296907, 4.032063, 31.583614], [4.294618, 4.040329, 39.314797], [4.045757, 4.371767, 0.144576], [0.366481, 0.100822, 25.507345], [0.394339, 0.05738, 33.224207], [0.38568, 0.067726, 40.947483], [2.393761, 2.792791, 25.509497], [2.383161, 2.83488, 33.224207], [2.390104, 2.848678, 40.955251], [1.273182, 1.52153, 27.733998], [1.258093, 1.522937, 35.447959], [1.247741, 1.54458, 43.15484], [4.051321, 1.27478, 27.162748], [4.035593, 1.254563, 34.864801], [4.022957, 1.257865, 42.614992], [1.529838, 4.312271, 27.705749], [1.519407, 4.300437, 35.447959], [1.519814, 4.326364, 43.158311], [4.308584, 4.035268, 27.132484], [4.296907, 4.032063, 34.864801], [4.306941, 4.038325, 42.618221], [5.247288, 5.413924, 21.569024], [5.163604, 5.493428, 29.363944], [5.160661, 5.49762, 37.088552], [5.202935, 5.595693, 44.811519], [3.173185, 2.734301, 29.366592], [3.171839, 2.72012, 37.088552], [3.139457, 2.804064, 44.821883], [0.011459, -0.016075, 23.578114], [0.0, 0.0, 31.292035], [-0.002471, 0.005673, 39.015703], [2.76899, 2.809649, 23.579746], [2.7775, 2.7775, 31.292035], [2.778197, 2.782934, 39.018898], [2.756786, 2.845431, 0.063162], [-0.001963, 0.013448, 27.432406], [0.0, 0.0, 35.15638], [0.005528, 0.006044, 42.870488], [2.786468, 2.784177, 27.432936], [2.7775, 2.7775, 35.15638], [2.766532, 2.783117, 42.892029], [2.792606, 5.461452, 25.538762], [2.80749, 5.430155, 33.224207], [2.803957, 5.437571, 40.94895], [5.526092, 2.671137, 25.442905], [5.52501, 2.652655, 33.224207], [5.526528, 2.661823, 40.949575], [2.767156, 0.148175, 21.830497], [2.748304, 0.128605, 29.365151], [2.74751, 0.124845, 37.088552], [2.766351, 0.060071, 44.803769], [0.030865, 2.904636, 29.343172], [0.02999, 2.902345, 37.088552], [-0.007491, 2.835694, 44.804114]]}}, "run_times": ["r²SCAN relaxation of a strained layer in the DFT code, 4 runs (20 atoms): 25 to 103 s each on 16 vCPUs (AMD EPYC, Intel Xeon).", "r²SCAN bands and permittivity of a strained layer in the DFT code, 2 runs (20 atoms): 60 to 83 s each on 16 vCPUs (AMD EPYC).", "r²SCAN, HSE06, dielectric-dependent hybrid and spin–orbit levels of a strained layer in the DFT code, 2 runs (20 atoms): 101 to 115 s each on 16 vCPUs (AMD EPYC).", "r²SCAN relaxation of the superlattice (120 atoms): 236 s on 16 vCPUs (AMD EPYC)."]}